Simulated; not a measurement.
{"material": "amorphous SiO₂/largely crystalline HfO₂ with an oxide layer of 75% Th and 25% B", "family": "dipole layers between amorphous silica and largely crystalline hafnia", "design": {"dopant": "B", "codopant": "Th", "share": 75}, "added_cations_1e14_per_cm2": {"B": 1.81, "Th": 5.44}, "method": "Learned potentials made this structure. NEP89 quenched the two films, and PET-MAD relaxed them, and then, with every mass set to 25 u, melted the middle of the stack at 5000 K, held it at 3200 K for 4.5 ps, cooled it to 1400 K in 9 ps and then to 100 K, and relaxed it. r²SCAN at 500 eV (PAW, Γ point, dipole correction) then relaxed it for up to 12 steps, towards 0.12 eV/Å. Atoms tagged 0 stayed where the potentials put them, and those tagged 2 moved as one body. The undoped stacks' and crystalline oxides' values were calculated beforehand in the DFT code, with the same PAW files. A threshold shift is the vacuum step of a blank, which is the same stack with a layer of HfO₂, less this stack's.", "check_against_measurements": "This method missed its check: for six elements, differences between mean shifts were 0.32 V off, where 0.25 was allowed and predicting no change gives 0.44. That supports a large change's direction, and not its size. The other quantities are unchecked. No measured shift was compared for B. No measured shift was compared for Th.", "limits": "There is no silicon channel, gate metal or fixed charge, and the layer was put at the interface by hand. The potentials have no explicit long-range electrostatics. PET-MAD's energies favour large dipoles more than r²SCAN's do, so it probably exaggerates differences between layers. The slab's free faces can set its gap. The melt's height is fixed by an assumed volume for each oxide, which the added thickness mostly repeats.", "note": "This is one small glass. Its step scatters from glass to glass by 0.6 to 1.2 V, depending on the layer, so only the mean of many is a prediction. A state's shares are as the DFT code divides it among the atoms, and another division would give other shares.", "zero_of_the_shifts": "The blank only adds HfO₂ to HfO₂, which should shift nothing, yet its vacuum step lies 0.26 ± 0.05 V from that of the stack with no layer, for an unknown cause. So the zero of these shifts is unsure by about that much, and those from the blank were mostly more negative than the measured ones.", "threshold_shift_of_all_cells_V": {"mean": -0.376, "standard_error": 0.064, "cells": 128, "mean_from_the_stack_with_no_layer": -0.111}, "r2SCAN": {"vacuum_step_hafnia_less_silica_eV": -0.137, "slab_gap_eV": 4.043, "highest_filled_state_shares": {"Si": 0.0, "O": 0.95, "Hf": 0.04, "B": 0.0, "Th": 0.0}, "lowest_empty_state_shares": {"Si": 0.0, "O": 0.43, "Hf": 0.56, "B": 0.0, "Th": 0.01}, "threshold_shift_V": -0.484, "largest_force_left_eV_per_angstrom": 0.085, "dopants": {"B": {"effective_coordination_number": 2.97, "oxygen_bond_angstrom": 1.38, "share_of_its_oxygens_on_Si": 0.0, "share_of_its_oxygens_on_Hf": 0.67}, "Th": {"effective_coordination_number": 5.63, "oxygen_bond_angstrom": 2.329, "share_of_its_oxygens_on_Si": 0.41, "share_of_its_oxygens_on_Hf": 0.48}}, "Si_O_Si_bridges": 42, "oxygens_on_one_Si": 11, "O_O_bonds": 0}, "structure_from_the_learned_potentials": {"cell_angstrom": [10.5, 10.5, 30.0], "elements": "Si O O Si Si O O O O Si O O O Si O Si O Si O O O O Si O Si Si Si Si O O Si O O O Si Si Si Si O O O O Si O O O Si O O O O O O O O Si O O O O O O O O O Si O Si O Si O Si O O O Hf O O Hf O Hf Hf Hf O O Hf Hf O Hf O O O Hf O Hf O O O O O Hf Hf O O Hf O Hf O O O O O O Hf Hf O O Hf O O O O O Hf O Hf O O O Hf O Hf O O O Hf Hf O O Hf O O O O B O Th O O B O Th O Th O O O O O Th O Th O O O O Th", "tags": "01111010111010101101110001110011001101001000010100111111110111100010000121221121212121122221121111212221221111211112212212112222221221121211212111111111111111111111111", "positions_angstrom": [[6.169, 8.598, 8.688], [1.073, 10.366, 11.488], [9.756, 3.107, 10.026], [10.117, 9.912, 10.994], [9.268, 7.409, 12.129], [3.147, 6.063, 6.929], [5.79, 2.046, 13.379], [7.966, 6.501, 6.186], [5.58, 8.099, 10.113], [9.077, 0.719, 15.137], [7.935, 4.33, 14.764], [3.481, 0.656, 8.349], [7.102, 4.241, 12.341], [1.668, 5.991, 7.619], [6.142, 6.678, 14.94], [1.436, 3.488, 6.32], [5.008, 4.587, 13.909], [1.692, 1.017, 12.431], [7.749, 8.847, 8.88], [1.171, 4.639, 10.742], [5.1, 1.216, 10.344], [2.444, 6.822, 11.652], [9.06, 3.06, 6.666], [9.16, 4.525, 7.31], [2.323, 1.757, 8.536], [0.079, 3.609, 11.332], [5.703, 3.523, 12.809], [1.373, 6.236, 10.615], [2.502, 4.258, 5.307], [5.231, 5.897, 5.529], [8.857, 7.93, 9.498], [9.679, 4.192, 12.554], [0.892, 1.212, 9.058], [1.892, 6.64, 9.099], [6.229, 7.952, 11.59], [8.313, 4.782, 13.282], [6.396, 6.218, 6.673], [5.168, 6.244, 13.779], [6.425, 4.864, 7.61], [9.197, 1.808, 7.699], [6.166, 9.159, 12.581], [5.918, 7.503, 7.529], [6.14, 3.351, 7.033], [2.119, 2.193, 6.984], [5.834, 2.175, 8.103], [2.966, 2.711, 9.708], [3.899, 4.96, 5.956], [1.627, 7.28, 16.913], [10.445, 3.09, 5.725], [4.702, 3.563, 6.284], [3.73, 6.974, 13.946], [3.206, 1.356, 12.025], [10.39, 6.732, 11.172], [0.872, 2.421, 12.133], [5.738, 6.579, 12.276], [3.981, 2.246, 10.92], [4.672, 3.554, 11.535], [9.273, 0.633, 10.301], [7.493, 2.953, 6.151], [1.801, 5.176, 13.608], [9.532, 9.013, 12.268], [10.164, 8.823, 9.78], [1.633, 0.694, 13.992], [9.209, 6.753, 8.517], [0.376, 6.528, 6.698], [5.028, 0.92, 8.767], [8.305, 1.137, 16.554], [9.854, 1.72, 9.181], [5.696, 10.062, 8.267], [9.309, 6.097, 7.068], [1.32, 4.409, 7.68], [2.27, 6.663, 13.287], [7.388, 10.192, 22.875], [9.611, 2.105, 14.54], [2.134, 2.457, 24.641], [5.638, 3.828, 23.166], [3.858, 2.922, 18.441], [9.281, 6.516, 20.522], [3.89, 6.412, 24.268], [9.448, 4.814, 18.508], [2.138, 3.827, 23.168], [4.002, 9.915, 20.155], [9.137, 9.078, 23.168], [3.726, 7.806, 19.442], [5.64, 5.266, 24.692], [7.675, 7.651, 20.58], [0.315, 4.708, 20.112], [7.386, 7.666, 22.684], [0.39, 6.413, 24.268], [0.385, 7.665, 22.684], [9.138, 7.708, 24.642], [4.552, 6.092, 17.174], [6.561, 7.103, 16.853], [5.639, 0.017, 24.691], [2.872, 6.286, 18.293], [5.29, 1.157, 20.269], [9.078, 3.908, 20.994], [9.055, 9.029, 21.115], [2.135, 7.707, 24.644], [0.11, 10.326, 19.649], [2.137, 9.077, 23.17], [7.389, 6.413, 24.268], [3.882, 7.665, 22.685], [7.248, 0.107, 19.382], [0.388, 1.164, 24.266], [0.388, 10.191, 22.878], [0.836, 1.19, 20.772], [2.751, 1.176, 20.304], [2.122, 9.207, 21.046], [0.482, 2.593, 19.452], [0.384, 2.415, 22.682], [5.69, 3.738, 21.064], [10.336, 4.929, 15.831], [1.856, 2.551, 17.838], [7.353, 4.285, 19.936], [9.138, 0.016, 24.692], [3.881, 2.415, 22.682], [3.933, 3.006, 20.443], [0.389, 4.942, 22.879], [2.138, 0.016, 24.692], [1.301, 6.533, 19.866], [5.635, 2.458, 24.637], [3.815, 5.198, 19.851], [4.516, 6.716, 20.879], [2.14, 5.265, 24.693], [3.888, 1.164, 24.266], [9.135, 2.458, 24.638], [3.888, 4.941, 22.878], [5.635, 7.708, 24.64], [9.138, 3.829, 23.166], [5.513, 8.738, 21.05], [7.388, 1.164, 24.265], [3.887, 10.191, 22.878], [6.369, 6.082, 20.536], [3.829, 9.865, 15.878], [5.637, 9.079, 23.167], [0.302, 8.27, 20.338], [7.383, 2.417, 22.681], [2.059, 3.75, 21.092], [10.265, 6.319, 17.315], [9.139, 5.267, 24.692], [10.08, 8.122, 18.432], [7.389, 4.944, 22.876], [10.045, 10.024, 15.746], [3.547, 10.424, 17.128], [1.289, 7.825, 13.837], [8.649, 3.445, 16.697], [8.529, 6.883, 16.605], [8.66, 6.425, 13.228], [6.547, 1.229, 19.656], [7.995, 7.498, 10.97], [1.017, 3.394, 14.656], [2.315, 0.57, 17.193], [5.908, 0.087, 14.579], [6.716, 9.058, 16.358], [1.566, 4.671, 18.229], [5.679, 1.85, 16.092], [0.263, 2.508, 16.73], [4.251, 10.127, 18.23], [8.47, 9.665, 17.84], [8.006, 0.082, 14.144], [1.62, 9.279, 15.451], [2.761, 3.298, 16.076], [7.146, 7.894, 18.686], [6.845, 4.673, 17.843], [7.089, 2.441, 19.231], [4.96, 3.756, 16.573]]}, "structure_after_r2SCAN": {"cell_angstrom": [10.5, 10.5, 30.0], "elements": "Si O O Si Si O O O O Si O O O Si O Si O Si O O O O Si O Si Si Si Si O O Si O O O Si Si Si Si O O O O Si O O O Si O O O O O O O O Si O O O O O O O O O Si O Si O Si O Si O O O Hf O O Hf O Hf Hf Hf O O Hf Hf O Hf O O O Hf O Hf O O O O O Hf Hf O O Hf O Hf O O O O O O Hf Hf O O Hf O O O O O Hf O Hf O O O Hf O Hf O O O Hf Hf O O Hf O O O O B O Th O O B O Th O Th O O O O O Th O Th O O O O Th", "tags": "01111010111010101101110001110011001101001000010100111111110111100010000121221121212121122221121111212221221111211112212212112222221221121211212111111111111111111111111", "positions_angstrom": [[6.169, 8.598, 8.688], [1.131, 10.416, 11.463], [9.816, 3.133, 9.997], [10.168, 9.942, 10.992], [9.362, 7.437, 12.125], [3.147, 6.063, 6.929], [5.862, 2.168, 13.28], [7.966, 6.501, 6.186], [5.629, 8.139, 10.134], [9.432, 0.944, 14.963], [8.093, 4.359, 14.782], [3.481, 0.656, 8.349], [7.235, 4.326, 12.322], [1.668, 5.991, 7.619], [6.381, 6.682, 14.909], [1.436, 3.488, 6.32], [5.121, 4.71, 13.812], [1.772, 1.082, 12.379], [7.749, 8.847, 8.88], [1.27, 4.668, 10.751], [5.138, 1.256, 10.326], [2.58, 6.932, 11.583], [9.06, 3.06, 6.666], [9.16, 4.525, 7.31], [2.323, 1.757, 8.536], [0.148, 3.645, 11.305], [5.806, 3.64, 12.711], [1.465, 6.267, 10.641], [2.502, 4.258, 5.307], [5.231, 5.897, 5.529], [8.894, 7.964, 9.482], [9.782, 4.272, 12.51], [0.892, 1.212, 9.058], [1.892, 6.64, 9.099], [6.376, 8.042, 11.574], [8.448, 4.826, 13.294], [6.396, 6.218, 6.673], [5.364, 6.363, 13.743], [6.425, 4.864, 7.61], [9.197, 1.808, 7.699], [6.395, 9.254, 12.558], [5.918, 7.503, 7.529], [6.14, 3.351, 7.033], [2.119, 2.193, 6.984], [5.834, 2.175, 8.103], [3.017, 2.756, 9.639], [3.899, 4.96, 5.956], [2.058, 7.451, 16.78], [10.445, 3.09, 5.725], [4.702, 3.563, 6.284], [3.956, 7.15, 13.888], [3.266, 1.484, 11.966], [10.494, 6.775, 11.185], [0.93, 2.454, 12.087], [5.917, 6.661, 12.244], [4.054, 2.343, 10.862], [4.782, 3.663, 11.42], [9.285, 0.646, 10.306], [7.493, 2.953, 6.151], [2.011, 5.379, 13.565], [9.615, 9.034, 12.257], [10.196, 8.866, 9.751], [1.829, 0.787, 13.943], [9.209, 6.753, 8.517], [0.376, 6.528, 6.698], [5.028, 0.92, 8.767], [8.587, 1.303, 16.35], [9.854, 1.72, 9.181], [5.696, 10.062, 8.267], [9.309, 6.097, 7.068], [1.32, 4.409, 7.68], [2.481, 6.861, 13.232], [7.899, 10.601, 22.754], [10.012, 2.371, 14.534], [2.646, 2.865, 24.519], [6.15, 4.237, 23.044], [4.329, 3.318, 18.327], [9.668, 6.988, 20.366], [4.401, 6.82, 24.147], [9.875, 5.084, 18.448], [2.649, 4.235, 23.046], [4.512, 10.32, 19.967], [9.649, 9.487, 23.047], [4.142, 8.179, 19.339], [6.152, 5.675, 24.57], [8.086, 8.145, 20.47], [0.856, 4.92, 20.035], [7.898, 8.075, 22.562], [0.901, 6.822, 24.147], [0.896, 8.074, 22.562], [9.649, 8.116, 24.52], [4.937, 6.332, 17.111], [7.006, 7.216, 16.769], [6.151, 0.425, 24.569], [3.306, 6.568, 18.227], [5.829, 1.55, 20.065], [9.564, 4.328, 20.902], [9.561, 9.464, 20.981], [2.646, 8.115, 24.522], [0.622, 10.607, 19.396], [2.648, 9.486, 23.048], [7.901, 6.822, 24.146], [4.394, 8.074, 22.563], [7.79, 0.513, 19.159], [0.899, 1.572, 24.144], [0.899, 10.6, 22.756], [1.368, 1.274, 20.677], [3.254, 1.559, 20.04], [2.556, 9.717, 20.919], [0.995, 2.839, 19.472], [0.895, 2.823, 22.56], [6.23, 4.118, 20.928], [10.637, 5.064, 15.768], [2.336, 2.762, 17.846], [7.878, 4.746, 19.812], [9.649, 0.425, 24.57], [4.393, 2.823, 22.561], [4.465, 3.404, 20.315], [0.901, 5.351, 22.757], [2.65, 0.424, 24.571], [1.758, 6.808, 19.811], [6.147, 2.867, 24.515], [4.322, 5.569, 19.776], [4.992, 7.11, 20.761], [2.652, 5.674, 24.572], [4.4, 1.573, 24.145], [9.646, 2.867, 24.516], [4.4, 5.35, 22.756], [6.147, 8.116, 24.518], [9.65, 4.237, 23.044], [6.016, 9.144, 20.912], [7.9, 1.573, 24.143], [4.399, 10.599, 22.757], [6.858, 6.498, 20.461], [4.216, 10.104, 15.738], [6.149, 9.487, 23.046], [0.72, 8.542, 20.15], [7.895, 2.826, 22.56], [2.61, 4.151, 20.982], [10.687, 6.514, 17.19], [9.65, 5.675, 24.57], [10.577, 8.386, 18.235], [7.9, 5.352, 22.754], [10.37, 10.238, 15.593], [3.988, 10.695, 16.982], [1.548, 8.053, 13.782], [9.064, 3.581, 16.723], [8.992, 7.185, 16.473], [8.774, 6.474, 13.243], [7.091, 1.635, 19.451], [8.091, 7.53, 10.955], [1.435, 3.547, 14.647], [2.748, 0.798, 17.108], [6.314, 0.296, 14.566], [7.141, 9.208, 16.144], [2.007, 4.933, 18.154], [6.04, 2.081, 16.032], [0.7, 2.71, 16.754], [4.778, 10.477, 18.051], [8.866, 9.845, 17.603], [8.398, 0.414, 13.883], [1.971, 9.457, 15.434], [3.182, 3.481, 16.006], [7.541, 8.193, 18.536], [7.308, 5.128, 17.686], [7.64, 2.868, 19.045], [5.375, 4.036, 16.394]]}, "run_times": ["melt and quench of 2 cells with the learned potential PET-MAD, 64 runs (167 atoms): 2,367 to 5,486 s each on 4 vCPUs (AMD EPYC, Intel Xeon).", "r²SCAN relaxation, 128 runs (167 atoms): 151 to 1,305 s each on 16 vCPUs (AMD EPYC, Intel Xeon).", "HSE06 single point, 4 runs (167 atoms): 779 to 1,494 s each on 16 vCPUs (AMD EPYC, Intel Xeon)."]}